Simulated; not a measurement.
{"formula": "PaNiRh2", "space_group": "P4/mmm", "property": "electric field gradients and quadrupole couplings", "method": {"name": "r²SCAN", "program": "our DFT code", "known_error": "In our tests on 74 crystals, none a known magnet or with a U, 83 quadrupole couplings lay typically 10% from the measured ones, but small ones can be far off, and in four salts with nearly degenerate d orbitals Fe's Mössbauer splittings were mostly 1.6 to 3 times too large."}, "notes": ["The gradients are for atoms at rest. Vzz is the tensor's principal value of largest size. A coupling is the size of eQVzz/h, for the isotope's tabulated quadrupole moment Q (Stone, IAEA, INDC(NDS)-0833, 2021).", "Spin–orbit coupling is left out, which can move the gradients at and beside Pa. In our tests it moved some heavy elements' by next to nothing, and Bi's in Bi₂Se₃ by over half.", "The gradient at Ni is less sure than the known error says. In our repeats of gradients over 0.3 × 10²¹ V/m² that passed our other checks, our DFT code's and VASP's sizes differed by over a quarter at 17 of 48 sites of Ni and 12 of 44 of Ir, against 4% of all others.", "The gradients are those of the magnetic state, whose order, uneven filling of the orbitals or slight distortion can give a site a gradient or an asymmetry that the structure's symmetry forbids. Where it makes a site's atoms differ, the largest is given. An NQR line leaves out the hyperfine field of that order, which would split it.", "The remaining notes are on the crystal's structure and ground state.", "Few compounds of Pa have been made, so a missing competing phase is likelier than usual.", "DFT can miss strong correlation in the 5f bands of protactinium, so the real states at the Fermi level may be quite different."], "caution": "Some of these results are doubtful; see the notes after them.", "values": {"sites": {"Pa": {"Vzz_1e21_V_per_m2": null}, "Ni": {"Vzz_1e21_V_per_m2": -3.94, "asymmetry": 0.0, "Vzz_axis": "along c", "isotope": "61Ni", "quadrupole_coupling_size_MHz": 15.4, "highest_NQR_line_MHz": 7.72}, "Rh": {"Vzz_1e21_V_per_m2": -11.6, "asymmetry": 0.15}}}, "structure": {"cell": {"a": 4.013, "c": 3.879}, "sites": [["Pa", "1a", 0, 0, 0], ["Ni", "1c", 0.5, 0.5, 0], ["Rh", "2e", 0, 0.5, 0.5]], "relaxed_in": "r²SCAN", "starting_structure": "a calculated one from the Open Quantum Materials Database"}, "ground_state": {"method": "r²SCAN", "program": "our DFT code", "energy_above_hull_meV_per_atom": 0, "magnetic_order": "ferromagnetic"}, "notes_on_the_results": {"notes": ["In 10²¹ V/m², Vzz comes out as +10.2 (asymmetry 0.00) at Pa. That isn't given as a value, since the f shell may be partly filled, and this calculation can't be relied on for which of its orbitals are filled.", "By Löwdin's projections, Ni's d orbitals hold 8.80 electrons, and dxy + dx²−y² − (dxz + dyz)/2 − dz² is −0.02, with z along the axis of Vzz. These counts move charge from anions to cations, so they compare only between sites with like neighbours, and to about 0.03 electron. A positive imbalance makes Vzz more positive, but uneven p orbitals, which aren't counted, often outweigh it.", "At Rh, a coarser mesh of k-points may change the gradient by up to a quarter, or by 0.04 × 10²¹ V/m² where it is small.", "The remaining notes are on the crystal's structure and ground state.", "DFT often gives a metal weak moments that the real one lacks, so this one's may not be real."]}, "run_times": {"this_property": ["Our DFT code, r²SCAN single point with electric field gradients, 2 runs (4 atoms, spin-polarised): 47 s (6,000 k-points) and 62 s (15,680 k-points) on 16 vCPUs.", "Our DFT code, r²SCAN single point (4 atoms, 3,380 k-points, spin-polarised): 2.8 min on 4 vCPUs (Intel Xeon).", "Together these used 40 vCPU-minutes."]}}